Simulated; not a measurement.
{"formula": "TiMn4Al3", "space_group": "P4/mmm", "property": "plasma frequency and Fermi velocity", "method": {"name": "r²SCAN", "program": "The DFT code and BoltzTraP2 26.3.1", "known_error": "In our tests on 28 metals, its plasma frequencies missed the measured ones by 13% in the median and were mostly too high, most of all in the magnets Fe and FeSn, at 1.7 and 2.6 times the measured."}, "notes": ["BoltzTraP2 interpolated the bands from 432 irreducible k-points. The sums over the Fermi surface are at 300 K, without spin–orbit coupling. The plasma frequency is Drude's, unscreened. All electrons are taken to have one mean free path λ, which isn't calculated. Correlations that make electrons heavier are left out.", "These are the figures of the magnetic order that is given, and can change much with that order.", "The remaining notes are on the crystal's structure and ground state.", "r²SCAN can give a metal moments that are too large, or that the real one lacks, and can choose the wrong order.", "r²SCAN's large moments on Mn made several metals' volumes over 5% too large in our tests."], "values": {"plasma_frequency_eV": 4.6, "rms_fermi_velocity_1e5_m_per_s": 4.73, "resistivity_times_mean_free_path_1e-16_ohm_m2": 12.4, "lowest_plasma_frequency_eV": 3.31, "highest_plasma_frequency_eV": 5.13, "resistivity_times_mean_free_path_along_best_axis_1e-16_ohm_m2": 9.9, "resistivity_times_mean_free_path_along_worst_axis_1e-16_ohm_m2": 24.9, "spin_polarisation_of_current_percent": 48}, "structure": {"cell": {"a": 3.095, "c": 11.857}, "sites": [["Ti", "1a", 0, 0, 0], ["Mn", "2h", 0.5, 0.5, 0.1257], ["Mn", "2h", 0.5, 0.5, 0.3765], ["Al", "1b", 0, 0, 0.5], ["Al", "2g", 0, 0, 0.249]], "relaxed_in": "r²SCAN", "starting_structure": "a calculated one from the Alexandria database"}, "ground_state": {"method": "r²SCAN", "program": "dft", "energy_above_hull_meV_per_atom": 52, "magnetic_order": "ferrimagnetic"}, "notes_on_the_results": {"notes": ["The plasma frequency is 5.13 eV in the ab plane and 3.31 along c, with a root mean square of 4.60.", "The resistivity times λ is 9.90 × 10⁻¹⁶ Ω m² in the ab plane and 24.9 along c, with a harmonic mean of 12.4.", "The mean plasma frequency is 3.96 eV for the majority spin and 2.34 eV for the minority spin, which add in squares. In these sums the two spins have 0.21 and 0.31 states per eV and atom, with root-mean-square velocities of 6.45 and 3.10 × 10⁵ m/s. With one relaxation time, the current's spin polarisation is 48%, in favour of the majority spin."]}, "run_times": {"this_property": ["r²SCAN single point with band energies, 5 runs (8 atoms, 726 k-points, spin-polarised): from 10 s (bands at 84 k-points) to 18 s (bands at 432 k-points) on 16 vCPUs, summing to 73 s.", "BoltzTraP2, band interpolation and Boltzmann transport, 3 runs (8 atoms, 12 bands): from 14 s (180 irreducible k-points) to 20 s (432 irreducible k-points) on 4 vCPUs (AMD EPYC), summing to 50 s.", "Together these used 23 vCPU-minutes."]}}